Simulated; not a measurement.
{"series": "Guests making the same hops into vacancies of amorphous TiN, in which only the guest changes", "guest": "K", "host": "amorphous TiN", "what": "One K atom on a site of Ti, hopping into a vacancy of that site's element beside it. A real glass needn't diffuse by vacancies, which can close up, above all when it's warm.", "method": "Plane-wave PAW DFT in our DFT code, in neutral cells at the host's own lattice, with a Gaussian smearing of 0.1 eV and no vibrational terms. r²SCAN relaxed the atoms to about 0.025 eV/Å, and ran climbing-image elastic bands to 0.06, at the one k-point (¼, ¼, ¼) and without the program's default test that a top has only one unstable direction. Its energies are single points with a search for lower electronic states, on a shifted 2×2×2 mesh, with a smooth cutoff centred on 510 eV, and are extrapolated to no smearing. PBEsol and RPBE have the same structures, scaled to the host's volume in that functional, with no relaxation or search of their own, so a very low barrier can come out negative. They start from r²SCAN's state, or for a foreign guest from V to Ni afresh, with a moment on it.", "search": "The learned potential PET-MAD-S 1.6 tried 16 random vacancies, each with up to three of its nearest like atoms. 15 stayed open at both ends of a hop with a barrier, and each took its easiest such hop. r²SCAN ran 8 of them for the host's own atom, and these are among those that it confirmed. So they aren't a fair sample of all its sites, and probably favour that atom over a guest. A guest starts from that atom's band. The potential also relaxed three bowed paths for it, and r²SCAN ran the lowest that went another way, if that was about as low. Other neighbours' hops, and the vacancy's way back round the guest, weren't tried.", "definitions": "The substitution energy is that of exchanging a host atom for the guest, with both elements as reservoirs. It and the binding count from any lower state to which the host relaxed once its atom was put back (host_settled_by_eV). A vacancy's formation energy is against its own element too. The binding is positive where the guest makes the vacancy cheaper to form. The barrier is the path's top over its start. The activation over the host's own atom is the guest's barrier, less that atom's on the same hop and less the binding. An element's reference is its crystal, relaxed in each functional: body-centred cubic K; hexagonal close-packed Ti. A rate is (kT/h) exp(−barrier/kT), with that prefactor assumed, for a guest that is already at the start. It ignores the hop back, and so is no rate of diffusion. Neighbours lie within 0.45 Å of the sum of the two covalent radii. Charges and volumes are Bader's, and are null where the program warned of unstable basins at or beside the guest, and for Be, whose charges proved erratic. Moments are Hirshfeld's, and in a host that is otherwise no magnet a small one on the cell alone may be an artefact. atoms_near lists those within 3.6 Å of the guest, by their x, y and z from it in Å. band is at the one k-point, and gives each image's distance of the guest from its start in Å, and its energy in eV. Of the other bands, an unfinished one was usually stopped as too high, so its top is no saddle, and one to no well ends under 0.05 eV below its top. band's_warnings are the program's own codes. estimated_change_at_a_relaxed_volume_eV comes from the pressures and the bulk modulus, and isn't included in any value.", "lab_check": "This sort of host hasn't been checked. In metallic glasses, changes between guests in the main method's mean activation over the host's own atom missed those in measured activation energies of diffusion by 105% of their size.", "known_errors": "Sites differ, and one guest's barriers in one host scatter by a median 60% of their mean. A missed path leaves a barrier too high. Twice as many bowed paths from another seed moved 48 barriers by a mean of 0.000 eV (0.0% of their mean size). Going from the one k-point to the mesh moved 1309 barriers of voids and vacancies by a mean of 0.05 eV (5% of their mean size), and a 3×3×3 mesh then moved 16 voids' barriers by a mean of 0.02 eV (1% of their mean size). VASP's r²SCAN, on the same structures, differed from 23 barriers by a mean of 0.005 eV (0.5% of their mean size). The test of a top's order left 13 voids' barriers unchanged, 12 of them in metallic glasses. Three more, in trial cells of nitrides, gave no comparison, as the repeat found a lower start. No larger cell was tried.", "the_host": {"cells": "2 periodic cells with no surface, chosen from four or five for a low energy and no strong Bragg peak, though so small a cell can be partly ordered or demixed. Learned potentials quenched them from the melt (PET-MAD-S 1.6 at about 700 and 2000 K/ps), with springs to keep hot anions from pairing. The learned PET-MAD-S 1.6 annealed each briefly and kept whichever of 340 or more local disturbances, swaps of unlike atoms among them, lowered it, and r²SCAN relaxed it to about zero stress. Such a glass can still settle further, and a deposited film can be more porous, less pure or crystalline.", "atoms_in_a_cell": {"N": 60, "Ti": 60}, "in_r²SCAN_without_spin": {"density_g_cm3": 4.77, "one_cell's_rough_bulk_modulus_GPa": 200, "states_at_the_Fermi_level_per_eV_and_atom": 0.4, "mean_Bader_charges_e": {"N": -1.73, "Ti": 1.73}}}, "over_the_hops": {"on_Ti_sites": {"substitution_energy_eV": {"count": 4, "mean": {"r²SCAN": 4.07, "PBEsol": 4.33, "RPBE": 4.08}, "r²SCAN's_range": [2.88, 4.82], "r²SCAN's_standard_error": 0.42, "methods'_agreement_beyond_0.05_eV": {"on_each_member's_sign": {"agree": 4, "disagree": 0}, "on_each_pair's_order": {"agree": 5, "disagree": 1}}}, "binding_to_the_vacancy_eV": {"count": 2, "mean": {"r²SCAN": -0.02, "PBEsol": 0.07, "RPBE": -0.01}, "r²SCAN's_range": [-0.88, 0.84], "r²SCAN's_standard_error": 0.86, "methods'_agreement_beyond_0.05_eV": {"on_each_member's_sign": {"agree": 2, "disagree": 0}, "on_each_pair's_order": {"agree": 1, "disagree": 0}}}, "barrier_eV": {"count": 4, "mean": {"r²SCAN": 0.71, "PBEsol": 0.63, "RPBE": 0.64}, "r²SCAN's_range": [0.12, 1.43], "r²SCAN's_standard_error": 0.27, "methods'_agreement_beyond_0.05_eV": {"on_each_member's_sign": {"agree": 4, "disagree": 0}, "on_each_pair's_order": {"agree": 5, "disagree": 0, "too_close_to_tell": 1}}}, "activation_over_the_host's_own_atom_eV": {"count": 2, "mean": {"r²SCAN": 0.01, "PBEsol": -0.15, "RPBE": -0.03}, "r²SCAN's_range": [-1.13, 1.15], "r²SCAN's_standard_error": 1.14, "methods'_agreement_beyond_0.05_eV": {"on_each_member's_sign": {"agree": 2, "disagree": 0}, "on_each_pair's_order": {"agree": 1, "disagree": 0}}}}}, "hops": [{"hop": 1, "cell": 1, "between_sites_of": "Ti", "doubts": ["Some of these results are doubtful; see the notes after them."], "barrier_eV": {"r²SCAN": 0.65, "RPBE": 0.61}, "end_over_start_eV": {"r²SCAN": 0.58, "PBEsol": 0.73, "RPBE": 0.54}, "substitution_energy_eV": {"r²SCAN": 4.3, "PBEsol": 4.42, "RPBE": 4.27}, "binding_to_the_vacancy_eV": {"r²SCAN": 0.84, "PBEsol": 0.95, "RPBE": 0.83}, "activation_over_the_host's_own_atom_eV": {"r²SCAN": -1.13, "PBEsol": -1.28, "RPBE": -1.04}, "barrier_of_the_host's_own_atom_eV": {"r²SCAN": 0.94, "PBEsol": 0.95, "RPBE": 0.81}, "log10_of_the_hop's_rate_per_s": {"100 °C": {"r²SCAN": 4.1, "PBEsol": 4.5, "RPBE": 4.7, "spread": 0.6}, "400 °C": {"r²SCAN": 8.3, "PBEsol": 8.5, "RPBE": 8.6, "spread": 0.3}}, "in_r²SCAN": {"with_no_vacancy": {"distance_from_the_site_Å": 0.4, "neighbours": {"N": {"count": 7, "shortest_Å": 2.37, "mean_Å": 2.66}, "Ti": {"count": 12, "shortest_Å": 2.82, "mean_Å": 3.31}}, "charge_e": 0.68, "volume_Å³": 13.9, "moment_μB": 0.0}, "at_the_start": {"neighbours": {"N": {"count": 7, "shortest_Å": 2.35, "mean_Å": 2.68}, "Ti": {"count": 12, "shortest_Å": 2.6, "mean_Å": 3.44}}, "charge_e": 0.72, "volume_Å³": 14.9, "moment_μB": 0.0}, "at_the_top": {"neighbours": {"N": {"count": 5, "shortest_Å": 2.31, "mean_Å": 2.63}, "Ti": {"count": 14, "shortest_Å": 2.84, "mean_Å": 3.45}}, "charge_e": 0.69, "volume_Å³": 15.4, "moment_μB": 0.0}, "moving_most_across_the_top": "the guest", "at_the_end": {"neighbours": {"N": {"count": 5, "shortest_Å": 2.36, "mean_Å": 2.65}, "Ti": {"count": 13, "shortest_Å": 2.96, "mean_Å": 3.4}}, "charge_e": 0.68, "volume_Å³": 15.2, "moment_μB": 0.0}, "jump_Å": 2.03, "neighbours_left_behind": 8, "other_atoms_that_moved_over_1_Å": [], "band": [[0.0, 0.0], [0.5, 0.26], [1.1, 0.58], [1.6, 0.63], [1.8, 0.58], [1.9, 0.53], [2.0, 0.5]], "other_bands'_tops_eV": ["0.63"], "moved_with_spin": false, "rise_in_the_cell's_pressure_from_start_to_top_GPa": -0.17, "estimated_change_at_a_relaxed_volume_eV": {"barrier": 0.01}}, "notes_on_the_results": {"doubts": ["At the start, a host atom lies over 1 Å from its place in the hop of the host's own atom."]}}, {"hop": 2, "cell": 1, "between_sites_of": "Ti", "no_binding": "The guest's places with and without the vacancy are 1.1 Å apart, so the difference between two sites might count as binding.", "doubts": ["At the start, the guest lies over 1 Å from its place in the hop of the host's own atom.", "Some of these results are doubtful; see the notes after them."], "barrier_eV": {"r²SCAN": 0.12, "PBEsol": 0.08, "RPBE": 0.14}, "end_over_start_eV": {"r²SCAN": 0.09, "PBEsol": 0.05, "RPBE": 0.13}, "substitution_energy_eV": {"r²SCAN": 4.29, "PBEsol": 4.56, "RPBE": 4.19}, "barrier_of_the_host's_own_atom_eV": {"r²SCAN": 1.05, "PBEsol": 1.15, "RPBE": 0.8}, "vacancy's_formation_energy_with_no_guest_eV": {"r²SCAN": 2.95, "PBEsol": 3.41, "RPBE": 2.58}, "log10_of_the_hop's_rate_per_s": {"100 °C": {"r²SCAN": 11.2, "PBEsol": 11.9, "RPBE": 11.0, "spread": 0.9}, "400 °C": {"r²SCAN": 12.2, "PBEsol": 12.6, "RPBE": 12.1, "spread": 0.5}}, "in_r²SCAN": {"with_no_vacancy": {"distance_from_the_site_Å": 0.2, "neighbours": {"N": {"count": 6, "shortest_Å": 2.36, "mean_Å": 2.59}, "Ti": {"count": 13, "shortest_Å": 2.9, "mean_Å": 3.33}}, "charge_e": 0.65, "volume_Å³": 14.0, "moment_μB": 0.0}, "at_the_start": {"neighbours": {"N": {"count": 5, "shortest_Å": 2.35, "mean_Å": 2.58}, "Ti": {"count": 12, "shortest_Å": 3.0, "mean_Å": 3.51}}, "charge_e": 0.73, "volume_Å³": 16.2, "moment_μB": 0.0, "atoms_near": "N 2.20 0.80 -0.28; N -1.33 1.12 1.70; N 0.45 -2.08 -1.35; N -1.55 -2.04 1.07; N -0.65 0.72 -2.64; Ti 1.05 -0.61 -2.75; Ti -2.45 -0.37 1.72; Ti -2.40 0.42 -1.89; N 1.30 -2.30 1.94; Ti -0.08 0.79 3.18; Ti 0.17 -3.43 0.34; Ti -1.30 -2.59 -2.02"}, "at_the_top": {"neighbours": {"N": {"count": 5, "shortest_Å": 2.37, "mean_Å": 2.71}, "Ti": {"count": 13, "shortest_Å": 2.82, "mean_Å": 3.58}}, "charge_e": 0.73, "volume_Å³": 16.7, "moment_μB": 0.0, "atoms_near": "N 2.37 -0.11 0.08; N -1.17 0.26 2.05; N -0.56 -0.13 -2.53; Ti -2.25 -0.49 -1.63; N 0.62 -2.86 -0.99; Ti 1.21 -1.48 -2.43; N -0.78 2.92 0.78; N 1.22 2.46 -1.65; Ti 2.75 1.76 -0.22; Ti -2.24 -1.26 2.03; Ti 0.61 1.32 -3.11; Ti -1.43 2.08 2.39; Ti 0.11 -0.09 3.48; N -1.34 -2.91 1.38; N -3.51 -0.48 -0.02"}, "moving_most_across_the_top": "the guest", "at_the_end": {"neighbours": {"N": {"count": 5, "shortest_Å": 2.38, "mean_Å": 2.61}, "Ti": {"count": 11, "shortest_Å": 2.87, "mean_Å": 3.41}}, "charge_e": 0.72, "volume_Å³": 16.4, "moment_μB": 0.0}, "jump_Å": 1.34, "neighbours_left_behind": 6, "other_atoms_that_moved_over_1_Å": [], "band": [[0.0, 0.0], [0.1, 0.01], [0.3, 0.03], [0.5, 0.07], [0.7, 0.12], [0.9, 0.14], [1.0, 0.13], [1.3, 0.11]], "moved_with_spin": false, "rise_in_the_cell's_pressure_from_start_to_top_GPa": -0.18, "estimated_change_at_a_relaxed_volume_eV": {"barrier": 0.02}}, "notes_on_the_results": {"doubts": ["The end lies under 0.05 eV below the top, on the band or in the single points, so the guest may fall straight back."]}}, {"hop": 3, "cell": 2, "between_sites_of": "Ti", "no_binding": "Beside the vacancy the guest led to an arrangement that is lower for the host's own atom too, and that gain would count as binding.", "doubts": ["Some of these results are doubtful; see the notes after them."], "barrier_eV": {"r²SCAN": 0.61, "PBEsol": 0.45, "RPBE": 0.65}, "end_over_start_eV": {"r²SCAN": 0.61, "PBEsol": 0.48, "RPBE": 0.67}, "substitution_energy_eV": {"r²SCAN": 4.82, "PBEsol": 5.2, "RPBE": 4.83}, "barrier_of_the_host's_own_atom_eV": {"r²SCAN": 2.2, "PBEsol": 2.25, "RPBE": 1.92}, "vacancy's_formation_energy_with_no_guest_eV": {"r²SCAN": 2.98, "PBEsol": 3.53, "RPBE": 2.64}, "log10_of_the_hop's_rate_per_s": {"100 °C": {"r²SCAN": 4.6, "PBEsol": 6.8, "RPBE": 4.1, "spread": 2.7}, "400 °C": {"r²SCAN": 8.5, "PBEsol": 9.8, "RPBE": 8.3, "spread": 1.5}}, "in_r²SCAN": {"with_no_vacancy": {"distance_from_the_site_Å": 0.7, "neighbours": {"N": {"count": 6, "shortest_Å": 2.36, "mean_Å": 2.54}, "Ti": {"count": 15, "shortest_Å": 2.85, "mean_Å": 3.44}}, "charge_e": 0.7, "volume_Å³": 14.1, "moment_μB": 0.0, "cell's_moment_μB": 0.3}, "at_the_start": {"neighbours": {"N": {"count": 6, "shortest_Å": 2.48, "mean_Å": 2.62}, "Ti": {"count": 14, "shortest_Å": 2.93, "mean_Å": 3.49}}, "charge_e": 0.73, "volume_Å³": 15.3, "moment_μB": 0.0}, "at_the_top": {"neighbours": {"N": {"count": 6, "shortest_Å": 2.34, "mean_Å": 2.55}, "Ti": {"count": 14, "shortest_Å": 3.02, "mean_Å": 3.46}}, "charge_e": 0.71, "volume_Å³": 14.9, "moment_μB": 0.0}, "moving_most_across_the_top": "the guest", "at_the_end": {"neighbours": {"N": {"count": 6, "shortest_Å": 2.34, "mean_Å": 2.52}, "Ti": {"count": 13, "shortest_Å": 3.03, "mean_Å": 3.39}}, "charge_e": 0.71, "volume_Å³": 14.5, "moment_μB": 0.0}, "jump_Å": 2.21, "neighbours_left_behind": 10, "other_atoms_that_moved_over_1_Å": ["N 1.2", "N 1.0"], "band": [[0.0, 0.0], [0.2, 0.13], [0.3, 0.45], [0.4, 0.28], [0.5, 0.15], [1.2, 0.45], [2.1, 0.69], [2.2, 0.68]], "moved_with_spin": false, "rise_in_the_cell's_pressure_from_start_to_top_GPa": -0.27, "estimated_change_at_a_relaxed_volume_eV": {"barrier": 0.03}}, "notes_on_the_results": {"doubts": ["The end lies under 0.05 eV below the top, on the band or in the single points, so the guest may fall straight back.", "At the start, a host atom lies over 1 Å from its place in the hop of the host's own atom."]}}, {"hop": 4, "cell": 2, "between_sites_of": "Ti", "left_the_site": "With no vacancy beside it, the guest slid 1.9 Å off the site.", "doubts": ["At the start, the guest lies over 1 Å from its place in the hop of the host's own atom."], "barrier_eV": {"r²SCAN": 1.43, "PBEsol": 1.38, "RPBE": 1.17}, "end_over_start_eV": {"r²SCAN": 0.7, "PBEsol": 0.68, "RPBE": 0.61}, "substitution_energy_eV": {"r²SCAN": 2.88, "PBEsol": 3.15, "RPBE": 3.01}, "binding_to_the_vacancy_eV": {"r²SCAN": -0.88, "PBEsol": -0.81, "RPBE": -0.85}, "activation_over_the_host's_own_atom_eV": {"r²SCAN": 1.15, "PBEsol": 0.97, "RPBE": 0.97}, "barrier_of_the_host's_own_atom_eV": {"r²SCAN": 1.16, "PBEsol": 1.21, "RPBE": 1.05}, "vacancy's_formation_energy_with_no_guest_eV": {"r²SCAN": 2.35, "PBEsol": 2.69, "RPBE": 1.91}, "log10_of_the_hop's_rate_per_s": {"100 °C": {"r²SCAN": -6.4, "PBEsol": -5.7, "RPBE": -2.9, "spread": 3.5}, "400 °C": {"r²SCAN": 2.4, "PBEsol": 2.9, "RPBE": 4.4, "spread": 2.0}}, "in_r²SCAN": {"with_no_vacancy": {"distance_from_the_site_Å": 1.9, "neighbours": {"N": {"count": 8, "shortest_Å": 2.52, "mean_Å": 2.79}, "Ti": {"count": 10, "shortest_Å": 2.81, "mean_Å": 3.32}}, "charge_e": 0.71, "volume_Å³": 15.1, "moment_μB": 0.0}, "at_the_start": {"neighbours": {"N": {"count": 7, "shortest_Å": 2.51, "mean_Å": 2.73}, "Ti": {"count": 11, "shortest_Å": 2.83, "mean_Å": 3.32}}, "charge_e": 0.7, "volume_Å³": 15.0, "moment_μB": 0.0, "cell's_moment_μB": 1.0}, "at_the_top": {"neighbours": {"N": {"count": 4, "shortest_Å": 2.23, "mean_Å": 2.45}, "Ti": {"count": 12, "shortest_Å": 2.77, "mean_Å": 3.46}}, "charge_e": 0.72, "volume_Å³": 16.0, "moment_μB": 0.0, "cell's_moment_μB": 0.8}, "moving_most_across_the_top": "the guest", "at_the_end": {"neighbours": {"N": {"count": 6, "shortest_Å": 2.27, "mean_Å": 2.54}, "Ti": {"count": 13, "shortest_Å": 2.73, "mean_Å": 3.41}}, "charge_e": 0.67, "volume_Å³": 14.0, "moment_μB": 0.0, "cell's_moment_μB": 0.7}, "jump_Å": 4.41, "neighbours_left_behind": 15, "other_atoms_that_moved_over_1_Å": [], "band": [[0.0, 0.0], [0.2, 0.45], [0.4, 0.46], [0.7, 0.45], [1.3, 0.44], [2.0, 0.58], [2.6, 1.06], [3.3, 1.43], [4.2, 1.11], [4.3, 0.98], [4.4, 0.67]], "other_bands'_tops_eV": ["1.43"], "moved_with_spin": false, "rise_in_the_cell's_pressure_from_start_to_top_GPa": 1.38, "estimated_change_at_a_relaxed_volume_eV": {"barrier": -0.12}}}], "run_times": ["r²SCAN relaxations and elastic bands in our DFT code, for a hop into a vacancy, 4 runs (119 atoms): 20 to 43 s each on one H200.", "searches for lower electronic states, and single points in r²SCAN, PBEsol and RPBE, in our DFT code, 6 runs (119 to 120 atoms): 33 to 145 s each on one H200.", "a search for paths on the learned potential PET-MAD-S 1.6, 4 runs (119 atoms): 405 to 683 s each on 4 vCPUs (Intel Xeon).", "r²SCAN relaxations and elastic bands in our DFT code, for a hop into a vacancy, 4 runs (119 atoms): 24 to 81 s each on one H100.", "searches for lower electronic states, and single points in r²SCAN, PBEsol and RPBE, in our DFT code, 8 runs (119 to 120 atoms): 35 to 161 s each on one H100.", "r²SCAN relaxations in our DFT code, of a guest on the host's site, 4 runs (120 atoms): 128 to 221 s each on 8 vCPUs (AMD EPYC, Intel Xeon).", "r²SCAN relaxation of an element's crystal in our DFT code, 2 runs (1 to 2 atoms): 8 to 12 s each on 8 vCPUs (AMD EPYC).", "PBEsol relaxation of an element's crystal in our DFT code, 2 runs (1 to 2 atoms): 7 to 8 s each on 8 vCPUs (AMD EPYC).", "RPBE relaxation of an element's crystal in our DFT code, 2 runs (1 to 2 atoms): 8 s each on 8 vCPUs (AMD EPYC)."]}